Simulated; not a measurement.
{"formula": "YCu4Au", "space_group": "F-43m", "property": "Bader charges", "method": {"name": "r²SCAN, with Bader's analysis of the density", "program": "our DFT code", "known_error": "In our tests on over 100 crystals, our DFT code's and VASP's mean charges of an element differed by 0.01 e in the median, and by about 0.3 e at most, in perchlorates, where our DFT code's match a calculation with all the electrons."}, "notes": ["A Bader charge is not an oxidation state: in a salt it's usually smaller, and in an alloy it also counts how the atoms share the space.", "Our own script averages the atoms' charges, and gives any maximum of the density on a bond between two like atoms of a non-metal or metalloid to those atoms.", "Electrons between the atoms, as in an electride, count as an atom's unless the density has a maximum there.", "The values leave out spin–orbit coupling."], "structure": {"cell": {"a": 7.068}, "sites": [["Y", "4a", 0, 0, 0], ["Cu", "16e", 0.624, 0.624, 0.624], ["Au", "4c", 0.25, 0.25, 0.25]], "relaxed_in": "r²SCAN", "starting_structure": "a calculated one from the Open Quantum Materials Database"}, "values": {"mean_charges_e": {"Y": 1.71, "Cu": -0.21, "Au": -0.88}, "mean_basin_volumes_Å3": {"Y": 13.7, "Cu": 13.2, "Au": 21.9}}, "ground_state": {"method": "r²SCAN", "program": "our DFT code", "energy_above_hull_meV_per_atom": 0, "magnetic_order": "none"}, "run_times": {"this_property": ["Our DFT code, r²SCAN single point with Bader charges (6 atoms, 1,024 k-points): 12 s on 4 vCPUs (AMD EPYC)."]}}